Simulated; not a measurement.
{"formula": "WMoSe4", "space_group": "P-6m2", "property": "electric field gradients and quadrupole couplings", "method": {"name": "r²SCAN+rVV10", "program": "dft", "known_error": "In our tests on 74 crystals, 83 quadrupole couplings of various elements lay typically 10% from the measured ones, and within 25% four times in five, though small ones can be far off."}, "notes": ["The gradients are for atoms at rest. Vzz is the tensor's principal value of largest size. A coupling is the size of eQVzz/h, for the isotope's tabulated quadrupole moment Q (Stone, IAEA, INDC(NDS)-0833, 2021). A site's number counts its element's sites in the structure's order.", "Spin–orbit coupling is left out, which can move the gradients at and beside W. In our tests it moved some heavy elements' by next to nothing, and Bi's in Bi₂Se₃ by over half.", "We haven't compared a gradient at W with measurement, so the known error doesn't cover it."], "caution": "The crystal's structure or ground state is in some doubt; see the notes after the results.", "structure": {"cell": {"a": 3.302, "c": 13.122}, "sites": [["W", "1a", 0, 0, 0], ["Mo", "1d", "1/3", "2/3", 0.5], ["Se", "2g", 0, 0, 0.3736], ["Se", "2h", "1/3", "2/3", 0.1269]], "relaxed_in": "r²SCAN+rVV10", "starting_structure": "a calculated one from the Alexandria database"}, "values": {"sites": {"W": {"Vzz_1e21_V_per_m2": -17.5, "asymmetry": 0.0}, "Mo": {"Vzz_1e21_V_per_m2": -7.11, "asymmetry": 0.0, "Vzz_axis": "along c", "isotope": "95Mo", "quadrupole_coupling_size_MHz": 3.78, "highest_NQR_line_MHz": 1.13}, "Se1": {"Vzz_1e21_V_per_m2": -10.5, "asymmetry": 0.0}, "Se2": {"Vzz_1e21_V_per_m2": -8.42, "asymmetry": 0.0}}}, "ground_state": {"method": "r²SCAN+rVV10", "program": "dft", "energy_above_hull_meV_per_atom": 1, "magnetic_order": "none"}, "notes_on_the_results": {"notes": ["By Löwdin's projections, Mo's d orbitals hold 5.24 electrons, and dxy + dx²−y² − (dxz + dyz)/2 − dz² is +0.01, with z along the axis of Vzz. These counts move charge from anions to cations, so they compare only between sites with like neighbours, and to about 0.03 electron. A positive imbalance makes Vzz more positive, but uneven p orbitals, which aren't counted, often outweigh it.", "The remaining notes are on the crystal's structure and ground state.", "At its size, the gap in r²SCAN+rVV10 is typically 20 to 40% too narrow, by our tests, and can be under half the real one."]}, "run_times": {"this_property": ["r²SCAN+rVV10 single point with electric field gradients (6 atoms, 363 k-points): 13 s on 4 vCPUs (Intel Xeon).", "r²SCAN+rVV10 single point (6 atoms, 363 k-points): 13 s on 4 vCPUs (AMD EPYC).", "Together these used 1.7 vCPU-minutes."]}}